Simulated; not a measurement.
{"formula": "Y4GaI5", "space_group": "C2/m", "property": "plasma frequency and Fermi velocity", "method": {"name": "r²SCAN+rVV10", "program": "The DFT code and BoltzTraP2 26.3.1", "known_error": "In our tests on 28 metals, its plasma frequencies missed the measured ones by 13% in the median and were mostly too high, most of all in the magnets Fe and FeSn, at 1.7 and 2.6 times the measured."}, "notes": ["BoltzTraP2 interpolated the bands from 457 irreducible k-points. The sums over the Fermi surface are at 300 K, without spin–orbit coupling. The plasma frequency is Drude's, unscreened. All electrons are taken to have one mean free path λ, which isn't calculated. Correlations that make electrons heavier are left out."], "values": {"plasma_frequency_eV": 2.15, "rms_fermi_velocity_1e5_m_per_s": 3.59, "resistivity_times_mean_free_path_1e-16_ohm_m2": 41.0, "lowest_plasma_frequency_eV": 1.07, "highest_plasma_frequency_eV": 3.24, "resistivity_times_mean_free_path_along_best_axis_1e-16_ohm_m2": 19.2, "resistivity_times_mean_free_path_along_worst_axis_1e-16_ohm_m2": 143}, "structure": {"cell": {"a": 18.887, "b": 4.201, "c": 8.666, "beta": 102.89}, "sites": [["Y", "4i", 0.1488, 0, 0.0763], ["Y", "4i", 0.4992, 0, 0.7839], ["Ga", "2a", 0, 0, 0], ["I", "2c", 0, 0, 0.5], ["I", "4i", 0.3273, 0, 0.1757], ["I", "4i", 0.3305, 0, 0.6561]], "relaxed_in": "r²SCAN+rVV10", "starting_structure": "a calculated one from the Alexandria database"}, "ground_state": {"method": "r²SCAN+rVV10", "program": "dft", "energy_above_hull_meV_per_atom": 4, "magnetic_order": "none"}, "notes_on_the_results": {"notes": ["The plasma frequency is 3.24 eV along b, 1.47 at 17° from a and 1.07 at 17° from the normal to the ab plane, with a root mean square of 2.15. On their own k-mesh, these sums have 0.46 states per eV and atom at the Fermi level.", "The resistivity times λ is 19.2 × 10⁻¹⁶ Ω m² along b, 70.6 at 12° from a and 143 at 12° from the normal to the ab plane, with a harmonic mean of 41.0."]}, "run_times": {"this_property": ["r²SCAN+rVV10 single point with band energies, 5 runs (10 atoms, 160 k-points): from 13 s to 35 s (both of those: bands at 320 k-points) on 16 vCPUs, summing to 1.7 min.", "BoltzTraP2, band interpolation and Boltzmann transport, 3 runs (10 atoms): from 3 s (4 bands, 69 irreducible k-points) to 4 s (3 bands, 457 irreducible k-points) on 4 vCPUs (AMD EPYC), summing to 10 s.", "Together these used 28 vCPU-minutes."]}}